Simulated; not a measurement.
{"material": "amorphous Zr₂Al₂O₇", "defect": "C in place of Al", "method": "These results are calculated by density functional theory, in the hybrid HSE06 unless a key names another functional. The film is modelled by 6 periodic cells, with no surface, which were chosen from 8 for a low energy and a wide gap. First the learned potential PET-MAD-S 1.6 quenched them from the melt at about 60 K/ps, with springs to keep hot anions from pairing. r²SCAN then aged each by keeping whichever of over 100 local disturbances lowered it, and r²SCAN+rVV10 relaxed it to zero stress. Plain r²SCAN then relaxed its atoms once more. Each site is a random Al atom of a cell. The film only relaxes about the defect, and isn't melted or annealed with it, so an impurity that was there during growth may be bonded otherwise. Our plane-wave PAW DFT code relaxed each charge at fixed volume and spin, first in r²SCAN (500 eV) from distorted starts and from the neighbouring charges' structures, and then in HSE06 (450 eV) from the best of those, at Γ. Spin–orbit coupling and zero-point motion are left out. Charged cells have Kumagai and Oba's correction, and vertical levels that of Gake et al., both in our own code, with the film's dielectric constants from perturbation theory in r²SCAN, at Γ in one to three of its cells.", "known_error": "In our tests, mostly on vacancies, H and main-group guests in oxides and nitrides, a site's thermodynamic level in HSE06 moved by 0.05 eV in VASP at the same structures (root mean square), by 0.2 in a cell four times as large, and by 0.2 with 60% more starts, which moved a mean of six sites by 0.1. Most hardly moved, and a few by 1 eV or more. Those starts moved HSE06's vertical levels by 0.4 eV, and formation energies in both HSE06 and r²SCAN by 0.2, apart from two sites in Si₃N₄. Where we compared them, HSE06's gaps of such cells lay from about 1.5 eV under measured ones (SiO₂ and AlN) to about 1 over (Nb₂O₅), so whether a level near an edge is in a real film's gap isn't settled.", "check_against_measurements": "In HSE06, eleven vertical levels in amorphous oxides were 0.9 eV from measured absorption, photoemission and detrapping energies (root mean square), which misses our bar of 0.6, though an absorption also has the attraction that these leave out. The error in a change was 1.2 eV, against 2.1 for predicting none. HSE06's thermodynamic levels in two silicate glasses failed against redox potentials in melts: under 80% of pairs were in order, and changes were worse than predicting none. A melt compensates each charge and these cells don't, and the errors follow the defect's charge, by about 1 eV for each unit.", "definitions": "A level is the Fermi level at which two relaxed charges are equal in energy, whatever barrier lies between them. A vertical level keeps the atoms of its first charge, and has no attraction between electron and hole. Each method's edges are its own highest filled and lowest empty levels of the same cell with nothing added. They can be tail states, and they and the film's own traps can lie on the miscoordinated atoms that a fast quench leaves. U is the level at which a charge gains an electron less that at which it loses one. It is given only at sites where every carrier is on or beside the defect, and the spin on the C changes in both steps with no bond between anions made or broken, so its mean needn't be the difference of the mean levels. A carrier counts as spread if under about half of it lies in a sphere of 15 atoms' volume. So small a cell can't hold a shallow, hydrogen-like state. A state with no unpaired electron is spin-restricted. Each method has its own state of each charge, which is the lowest that it found, except that one with a spread carrier has to be 0.7 eV lower to count, and one with a carrier trapped elsewhere 0.5 eV. Charges that weren't tried can be lower, as the film itself can trap further carriers. A bond is any contact within 0.45 Å of the covalent radii's sum that no third atom bridges at over 80°. Formation energies have the Fermi level at the method's own valence edge, and exchange atoms with graphite and fcc Al. They leave out what the glass itself gained, where undoing the defect shows a gain. If the C held all the change, its formal valence would be the charge plus 3. An atom's spin or share is that in its Voronoi cell.", "charges_tried": ["+1", "0", "−1"], "site": "3 of 6", "place_angstrom": [3.09, 9.42, 4.25], "bonds_of_the_Al_that_was_there_in_r2scan": "O at 1.77, O at 1.85, O at 1.86, O at 1.87, O at 1.92 Å", "the_host_cells_atoms_by_number_of_bonds_in_r2scan": {"Al": {"4": 6, "5": 11, "6": 3}, "O": {"2": 1, "3": 41, "4": 27, "5": 1}, "Zr": {"6": 5, "7": 9, "8": 6}}, "structure_before_relaxing_made_from_the_r2scan_host": {"lattice_angstrom": [[10.714, -0.112, -0.117], [-0.111, 10.955, 0.181], [-0.117, 0.184, 10.579]], "positions_angstrom": {"Al1": [8.22, 5.97, 4.53], "Al2": [-0.12, 9.54, 8.45], "Al3": [1.67, 11.92, 8.99], "Al4": [3.03, 5.37, 9.95], "Al5": [2.36, 6.04, 5.57], "Al6": [3.88, 1.42, 3.73], "Al7": [2.24, 8.37, 7.06], "Al8": [5.32, 5.04, 1.35], "Al9": [0.44, 10.5, 5.94], "Al10": [8.19, 6.18, 1.5], "Al11": [6.21, 10.92, 4.42], "Al12": [10.07, 7.25, 6.2], "Al13": [9.05, 4.87, 7.51], "Al14": [2.43, 8.72, 9.98], "Al15": [0.48, 9.7, 2.77], "Al16": [6.4, 0.67, 9.99], "Al17": [9.58, 0.92, 4.0], "Al18": [8.04, 8.99, 10.18], "Al19": [10.27, 1.46, 7.39], "O20": [3.46, 7.43, 6.14], "O21": [1.35, 4.75, 6.34], "O22": [5.18, 2.95, 7.46], "O23": [4.55, 4.38, 10.53], "O24": [7.58, 3.0, 1.59], "O25": [10.49, 10.19, 4.18], "O26": [0.03, 1.33, 9.42], "O27": [7.52, 8.66, 8.51], "O28": [3.18, 10.85, 3.2], "O29": [9.52, 5.05, 0.88], "O30": [9.71, 9.64, 9.77], "O31": [1.08, 7.31, 6.11], "O32": [3.54, 7.08, 9.63], "O33": [7.69, 10.77, 10.78], "O34": [8.66, 0.64, 7.5], "O35": [5.28, 4.23, 2.88], "O36": [8.04, 10.95, 4.48], "O37": [4.25, 8.09, 3.63], "O38": [9.62, 4.55, 9.16], "O39": [3.62, 9.01, 1.01], "O40": [9.45, 2.41, 0.06], "O41": [1.24, 5.3, 9.75], "O42": [9.86, 9.13, 6.68], "O43": [9.32, 5.28, 5.77], "O44": [4.66, 10.03, 5.07], "O45": [3.22, 2.28, 2.34], "O46": [9.79, 1.19, 2.27], "O47": [10.56, 1.17, 5.52], "O48": [6.85, 3.41, 5.56], "O49": [5.54, 9.14, 7.09], "O50": [0.85, 3.25, 1.36], "O51": [8.86, 7.26, 0.18], "O52": [2.43, 5.87, 3.78], "O53": [8.99, 2.66, 4.07], "O54": [9.31, 3.02, 7.04], "O55": [4.94, 0.8, 0.14], "O56": [1.74, 8.62, 3.27], "O57": [7.41, 7.53, 2.46], "O58": [2.77, 5.2, 1.28], "O59": [2.07, 10.51, 10.01], "O60": [8.18, 5.06, 3.06], "O61": [6.55, 6.13, 5.12], "O62": [6.73, 2.38, 9.48], "O63": [6.9, 5.35, 0.56], "O64": [1.14, 8.31, 8.6], "O65": [1.11, 2.54, 7.71], "O66": [3.78, 1.5, 5.49], "O67": [9.22, 7.45, 4.58], "O68": [6.28, -2.27, 10.36], "O69": [6.42, 0.61, 5.99], "O70": [7.17, 8.8, 5.33], "O71": [0.19, 4.42, 3.54], "O72": [3.35, 1.3, 7.99], "O73": [9.58, 9.36, 1.94], "O74": [1.88, 2.93, 4.71], "O75": [3.47, 9.21, 8.28], "O76": [1.38, 7.54, 0.54], "O77": [9.65, 6.64, 7.86], "O78": [4.77, 6.65, 1.66], "O79": [1.06, -0.05, 1.41], "O80": [2.39, 2.13, 10.19], "O81": [5.61, 6.62, 7.51], "O82": [6.43, 9.87, 2.97], "O83": [0.66, 10.96, 7.73], "O84": [7.36, 4.45, 8.02], "O85": [3.86, 4.81, 5.86], "O86": [3.2, 4.16, 8.53], "O87": [5.94, 11.2, 8.5], "O88": [2.13, 9.81, 5.86], "O89": [5.67, 1.46, 3.52], "Zr90": [3.04, 0.32, 0.98], "Zr91": [10.71, 3.5, 5.26], "Zr92": [9.77, 0.45, 11.0], "Zr93": [5.72, 4.83, 6.61], "Zr94": [4.5, 0.0, 6.83], "Zr95": [7.2, 2.18, 7.24], "Zr96": [2.76, 7.1, 2.16], "Zr97": [7.54, 9.91, 7.02], "Zr98": [5.23, 8.06, 8.8], "Zr99": [9.63, 3.32, 2.13], "Zr100": [2.14, 3.94, 2.8], "Zr101": [8.36, 9.04, 3.54], "Zr102": [10.45, 6.58, 9.86], "Zr103": [5.53, 8.5, 1.83], "Zr104": [5.37, 7.84, 5.46], "Zr105": [7.83, 4.01, 10.19], "Zr106": [4.36, 2.7, 9.4], "Zr107": [0.49, 3.38, 9.95], "Zr108": [6.79, 3.18, 3.46], "Zr109": [2.87, 3.12, 6.61], "C110": [3.09, 9.42, 4.25]}}, "gap_in_hse06_ev": 5.06, "gap_in_r2scan_ev": 3.94, "levels": [{"charges": "+1/0", "above_valence_edge_in_hse06_ev": 4.02, "below_conduction_edge_in_hse06_ev": 1.04, "above_valence_edge_in_r2scan_ev": 3.14}, {"charges": "0/−1", "above_valence_edge_in_hse06_ev": 2.68, "below_conduction_edge_in_hse06_ev": 2.39, "above_valence_edge_in_r2scan_ev": 1.81}, {"charges": "+1/−1", "above_valence_edge_in_hse06_ev": 3.35, "below_conduction_edge_in_hse06_ev": 1.71, "above_valence_edge_in_r2scan_ev": 2.48}], "vertical_levels": [{"from_charge": "0", "to_charge": "+1", "above_valence_edge_in_hse06_ev": 1.68, "below_conduction_edge_in_hse06_ev": 3.38}], "u_by_charge_in_hse06_ev": {"0": -1.34}, "gained_by_the_glass_itself_in_hse06_ev": 0.26, "gained_by_the_glass_itself_in_r2scan_ev": 0.18, "states_in_hse06": [{"charge": "+1", "unpaired_electrons": 0, "lowest_of_the_charges_tried_at_fermi_levels": "below 3.35 eV", "formation_energy_in_r2scan_ev": 4.31, "correction_included_in_hse06_ev": 0.07, "bonds_of_the_added_C": "O at 1.25, O at 1.27, O at 1.28 Å", "unpaired_electrons_tried_in_either_method": [0], "starts": {"HSE06": 1, "r²SCAN": 9}, "largest_force_ev_per_angstrom": 0.039, "relaxed_positions_of_atoms_that_moved_over_0.15_angstrom": {"Al5": [2.35, 5.96, 5.43], "Al6": [3.75, 1.64, 3.87], "Al7": [2.05, 8.22, 6.88], "Al8": [5.11, 5.15, 1.28], "Al9": [1.32, 11.15, 5.88], "Al11": [6.36, 11.06, 4.42], "Al12": [9.96, 7.31, 6.29], "Al13": [8.94, 4.88, 7.63], "Al15": [0.56, 9.79, 2.95], "Al17": [9.79, 0.94, 4.06], "O21": [1.36, 4.53, 6.06], "O23": [4.68, 4.34, 10.4], "O25": [11.03, 10.56, 4.36], "O28": [3.35, 10.61, 3.36], "O31": [0.94, 7.15, 6.03], "O34": [8.68, 0.67, 7.34], "O35": [5.17, 4.17, 2.73], "O36": [8.2, 10.95, 4.5], "O37": [4.09, 8.49, 3.63], "O42": [9.59, 9.0, 6.86], "O43": [9.12, 5.29, 5.85], "O45": [3.11, 1.94, 2.24], "O46": [9.94, 1.22, 2.31], "O47": [10.81, 1.61, 5.49], "O56": [1.43, 8.35, 3.08], "O58": [3.04, 5.18, 1.16], "O64": [1.22, 8.39, 8.46], "O65": [1.14, 2.61, 7.86], "O66": [3.05, 1.11, 5.53], "O71": [0.43, 4.07, 3.58], "O73": [9.61, 9.54, 2.21], "O74": [3.08, 3.19, 4.44], "O75": [3.76, 9.34, 8.66], "O76": [1.43, 7.48, 0.37], "O78": [4.78, 6.77, 1.93], "O83": [0.61, 11.09, 7.61], "O85": [3.85, 4.93, 6.05], "O88": [2.41, 9.82, 6.36], "O89": [5.56, 1.55, 3.69], "Zr91": [10.34, 3.67, 5.26], "Zr94": [4.33, -0.18, 6.96], "Zr96": [2.63, 7.23, 2.08], "Zr100": [2.37, 3.92, 2.68], "Zr104": [5.33, 7.74, 5.63], "C110": [3.98, 9.72, 3.97]}}, {"charge": "0", "unpaired_electrons": 1, "carriers": "on or beside the defect", "formation_energy_in_r2scan_ev": 7.46, "bonds_of_the_added_C": "O at 1.34, O at 1.36, O at 1.36 Å", "atoms_with_most_spin": [{"atom": "C110", "spin": 0.65}, {"atom": "O28", "spin": 0.1, "from_the_added_atom_angstrom": 1.3, "bonds": "C at 1.34, Al at 1.99, Zr at 2.24 Å"}], "unpaired_electrons_tried_in_either_method": [1], "starts": {"HSE06": 1, "r²SCAN": 16}, "largest_force_ev_per_angstrom": 0.032, "relaxed_positions_of_atoms_that_moved_over_0.15_angstrom": {"Al1": [8.08, 6.05, 4.55], "Al6": [3.74, 1.56, 3.82], "Al7": [2.05, 8.2, 6.93], "Al8": [5.12, 5.14, 1.28], "Al9": [1.3, 11.13, 5.89], "Al12": [9.94, 7.31, 6.3], "Al13": [8.93, 4.88, 7.64], "Al15": [0.56, 9.79, 2.96], "Al17": [9.76, 0.94, 4.07], "O21": [1.36, 4.52, 6.06], "O23": [4.68, 4.33, 10.4], "O25": [11.02, 10.54, 4.37], "O28": [3.48, 10.68, 3.23], "O31": [0.93, 7.14, 6.06], "O34": [8.67, 0.67, 7.35], "O35": [5.19, 4.18, 2.74], "O36": [8.18, 10.95, 4.53], "O37": [4.14, 8.46, 3.59], "O38": [9.53, 4.54, 9.27], "O42": [9.58, 9.0, 6.87], "O43": [9.1, 5.3, 5.85], "O45": [3.12, 1.99, 2.21], "O46": [9.93, 1.23, 2.33], "O47": [10.79, 1.61, 5.5], "O56": [1.42, 8.34, 3.08], "O58": [3.04, 5.18, 1.18], "O61": [6.4, 6.12, 5.07], "O65": [1.12, 2.6, 7.86], "O66": [3.02, 1.07, 5.51], "O71": [0.43, 4.06, 3.6], "O73": [9.61, 9.54, 2.22], "O74": [3.09, 3.14, 4.43], "O75": [3.74, 9.32, 8.66], "O76": [1.43, 7.47, 0.4], "O78": [4.8, 6.76, 1.9], "O83": [0.59, 11.09, 7.62], "O85": [3.84, 4.92, 6.05], "O88": [2.37, 9.81, 6.44], "O89": [5.57, 1.55, 3.7], "Zr91": [10.32, 3.67, 5.27], "Zr94": [4.3, -0.21, 6.93], "Zr96": [2.66, 7.22, 2.12], "Zr100": [2.37, 3.91, 2.69], "C110": [3.76, 9.67, 4.07]}}, {"charge": "−1", "unpaired_electrons": 0, "carriers": "on or beside the defect", "lowest_of_the_charges_tried_at_fermi_levels": "above 3.35 eV", "formation_energy_in_r2scan_ev": 9.27, "correction_included_in_hse06_ev": 0.08, "bonds_of_the_added_C": "O at 1.26, O at 1.29, Al at 2.00 Å", "unpaired_electrons_tried_in_either_method": [0, 2], "starts": {"HSE06": 1, "r²SCAN": 26}, "largest_force_ev_per_angstrom": 0.021, "relaxed_positions_of_atoms_that_moved_over_0.15_angstrom": {"Al1": [8.1, 6.05, 4.68], "Al4": [2.81, 5.49, 9.76], "Al5": [2.38, 5.9, 5.42], "Al6": [3.79, 1.64, 3.92], "Al7": [2.13, 8.16, 6.91], "Al8": [5.34, 5.18, 1.03], "Al9": [1.34, 11.16, 5.92], "Al11": [6.5, 11.15, 4.3], "Al12": [9.97, 7.27, 6.36], "Al13": [8.96, 4.85, 7.77], "Al14": [2.41, 8.7, 9.83], "Al15": [0.59, 9.82, 3.0], "Al16": [6.39, 0.26, 9.92], "Al17": [9.84, 0.99, 4.07], "Al18": [8.13, 9.1, 10.14], "O20": [3.42, 7.35, 5.98], "O21": [1.42, 4.48, 6.06], "O22": [5.07, 2.87, 7.37], "O23": [5.33, 3.93, 10.52], "O24": [7.7, 2.93, 1.77], "O25": [11.07, 10.58, 4.39], "O27": [7.39, 8.65, 8.59], "O28": [4.03, 10.19, 2.68], "O29": [9.86, 5.37, 1.27], "O31": [0.98, 7.09, 6.08], "O32": [3.29, 7.08, 9.26], "O33": [7.94, 10.88, 10.73], "O34": [8.65, 0.69, 7.25], "O35": [5.34, 4.51, 2.68], "O36": [8.29, 10.98, 4.47], "O37": [4.48, 7.6, 3.24], "O38": [9.36, 4.61, 9.5], "O39": [3.5, 8.8, 0.86], "O41": [1.08, 5.29, 9.59], "O42": [9.54, 8.97, 6.87], "O43": [9.13, 5.28, 5.93], "O44": [4.53, 9.95, 4.79], "O45": [3.14, 1.9, 2.27], "O46": [10.06, 1.27, 2.33], "O47": [10.81, 1.62, 5.54], "O49": [5.42, 8.89, 6.97], "O50": [0.98, 3.41, 1.2], "O51": [8.75, 7.39, 0.29], "O52": [2.42, 5.78, 3.6], "O54": [9.52, 3.15, 7.27], "O55": [4.96, 0.63, 0.05], "O56": [1.55, 8.42, 3.19], "O58": [3.31, 5.16, 0.99], "O59": [1.92, 10.48, 9.96], "O60": [8.21, 5.12, 3.23], "O61": [6.45, 6.18, 5.3], "O62": [6.72, 2.06, 9.37], "O63": [7.17, 5.25, 0.66], "O64": [1.18, 8.42, 8.42], "O65": [1.26, 2.57, 7.88], "O66": [2.98, 1.2, 5.6], "O67": [9.15, 7.46, 4.71], "O68": [6.23, -1.56, 10.34], "O69": [6.29, 0.49, 5.87], "O70": [7.01, 8.89, 5.21], "O71": [0.57, 3.87, 3.62], "O72": [3.42, 1.17, 8.02], "O73": [9.68, 9.53, 2.23], "O74": [3.26, 3.25, 4.41], "O75": [3.77, 9.36, 8.65], "O76": [1.36, 7.42, 0.43], "O77": [9.63, 6.53, 8.0], "O78": [5.31, 6.91, 0.55], "O79": [1.22, -0.12, 1.52], "O81": [5.71, 6.36, 8.04], "O82": [6.56, 9.99, 2.9], "O83": [0.6, 11.08, 7.61], "O84": [7.31, 4.18, 8.08], "O85": [3.85, 4.94, 6.15], "O86": [3.32, 4.14, 8.73], "O87": [6.06, 11.06, 8.32], "O88": [2.4, 9.78, 6.35], "O89": [5.67, 1.65, 3.64], "Zr90": [3.08, 0.22, 0.84], "Zr91": [10.36, 3.68, 5.31], "Zr92": [9.91, 0.46, 11.1], "Zr93": [5.72, 4.86, 6.82], "Zr94": [4.34, -0.32, 6.91], "Zr95": [7.05, 2.04, 7.22], "Zr96": [2.6, 7.26, 2.13], "Zr98": [5.24, 7.97, 9.05], "Zr99": [9.78, 3.35, 2.13], "Zr100": [2.47, 3.88, 2.62], "Zr102": [10.3, 6.56, 10.07], "Zr104": [5.2, 7.84, 5.17], "Zr105": [7.53, 3.72, 10.33], "Zr106": [4.44, 2.55, 9.42], "Zr108": [6.73, 3.43, 3.47], "C110": [3.94, 10.62, 3.86]}}]}